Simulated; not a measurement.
{"title": "On CoCl₂(10-14), one Co atom takes 2 py", "sort": "ligand addition", "process": "A model of a step in thermal atomic layer etching. Materials and reagents are varied systematically, so this pair needn't be a known or workable etch.", "surface": "CoCl₂(10-14). The reacting atom is one of the top Co atoms, chosen for its low coordination. It starts with 5 Cl as neighbours, of which no Cl is terminal.", "notation": "Each energy is that of its equation's right side less the left, so it's negative where energy is released. What isn't in square brackets is a gas. py is pyridine.", "series": [{"series": "On chlorides, heavier halides and chlorinated surfaces, a metal atom takes 2 py", "what_changes": "the surface", "here": "CoCl₂(10-14)"}, {"series": "On the (10-14) face of a dichloride of the CdCl₂ type, a metal atom takes 2 py", "what_changes": "the compound", "here": "CoCl₂"}, {"series": "On CoCl₂(10-14), one Co atom takes 2 of a neutral base", "what_changes": "the ligand", "here": "py"}, {"series": "On CoCl₂(10-14), one Co atom takes one py after another", "what_changes": "their number", "here": 2}], "method": {"slab": "The slab was cut from the crystal, at r²SCAN+rVV10's lattice, as a stoichiometric and nonpolar one whose ending the learned potential PET-MAD chose. Both its sides were relaxed in r²SCAN+rVV10 before its lowest atoms were held. Its ions start in high spin, all parallel. The searches for lower electronic states keep that order, and no Hubbard U is used. For this record DFT relaxed all but the 18 held atoms of the slab's 72 (Co₂₄Cl₄₈), in a periodic cell of 12.70 by 12.70 Å at 67° (1.49 nm²) that is 27.5 Å high.", "dft": "Plane-wave PAW DFT in our DFT code, with a cutoff of 570 eV (around which the plane waves fade out), the Γ point alone, Gaussian smearing of 0.02 eV and a dipole correction. Each gas is one molecule in a box, at the same cutoff. Structures were converged on r²SCAN+rVV10's own forces, to 0.03 eV/Å unless a doubt says otherwise, by our optimiser, in which a learned potential only chooses the next point. Each energy is then a single point with a search for lower electronic states, magnetic ones included. The values in HSE06-D3(BJ), rev-vdW-DF2, RPBE and ωB97M-V are such single points on r²SCAN+rVV10's structures, and not those methods' own minima or saddles. RPBE has no dispersion term, so can put a state that dispersion binds, as it does a large adsorbed molecule, far too high.", "search": "Each changed surface was searched with the potential PET-MAD-S 1.6, learned from r²SCAN without spin, with D3(BJ) added, in 144 to 480 relaxations from random starts, short hot dynamics, ligands placed anew and hops of anions. That potential was shown Mg in place of Co, and Zn for the reacting atom. The lowest forms were then annealed and ranked again by a second learned potential, for further starts. Only forms in which every ligand is whole and bonded to the reacting atom, and no other metal atom has moved by over 1.6 Å, were counted. Those counts include a deeper search, from new starts and with more moves of anions, for the surface with 2 py on its Co atom and the surface without its Co atom and 2 Cl. The vacancy was also searched without the limit on moves, which gained 0.1 eV at most. More starts were then made from these states' forms and their relatives' (with other ligands, or more or fewer, on this slab or a like one), and most were first relaxed and ranked with a second learned potential. Such a start led DFT to the given form of [the surface with 2 py on its Co atom]. This record's counts and times leave out that ranking, and the starts that weren't kept. Molecules' shapes and spins were searched with the learned potential OrbMol-v2. DFT relaxed the lowest one or few of each, and its own lowest is given. A lower form may exist.", "crystal": "The bulk crystal is CoCl₂ in the space group R-3m, relaxed in r²SCAN+rVV10, with a 7×7×7 mesh of k-points. It starts as a ferromagnet, and its largest moment in μB ends at 2.7 in HSE06-D3(BJ), 2.5 in RPBE, 2.5 in rev-vdW-DF2, 2.6 in r²SCAN+rVV10 and 2.7 in ωB97M-V."}, "known_errors": ["This sort of step hasn't been checked against measurements on surfaces.", "A search with twice the effort and another seed led DFT to a form of one of the changed surfaces over 0.1 eV lower in 11 of 46 repeated cases (by up to 1.33 eV). Those repeats were made without any deeper search. On halides, slabs with 1.5 to 2.1 times the atoms changed 12 cases' energies by 0.076 eV on average (2.1% of their mean size), and by at most 0.22. VASP, on the same structures and where it found the same total moments, changed 26 cases' energies by 0.035 eV on average (1.3% of their mean size), and by at most 0.18. A finer k-mesh changed 24 cases' energies by 0.007 eV on average (0.2% of their mean size), and by at most 0.08.", "With two or more ligands on the atom, one search alone can miss a far lower form. ", "Molecules and crystals passed our check of the changes between like cases, against measured or tabulated enthalpies, which include the vibrations that these energies lack. r²SCAN+rVV10's mean errors, with their shares of the enthalpies' mean size, were 0.17 eV (5%) for 19 sublimations of halides, 0.10 eV (9%) for 13 gaseous dimers and adducts, 0.31 eV (33%) for 9 gas reactions that each exchange two to four F for Cl (half of it from InF₃ alone) and 0.33 eV (35%) for 4 reactions that form gaseous acetylacetonates. In the first two groups its values mostly lie above the enthalpies. On r²SCAN+rVV10's structures the four shares were 4, 8, 50 and 52% in HSE06-D3(BJ); 11, 10, 39 and 46% in rev-vdW-DF2; 43, 42, 41 and 53% in RPBE; 4, 5, 35 and 24% in ωB97M-V.", "Energies are electronic ones, extrapolated to no smearing, with no zero-point, thermal or entropy terms and no spin–orbit coupling. They hold for this slab and coverage, and the slab's size wasn't varied for this case.", "These are differences between minima. No barrier was calculated, nor any decomposition of the ligands, and each gas is the one written molecule, though some would condense or form larger ones."], "values": [{"quantity": "energy to take up the last ligand", "definition": "[the surface with 1 py on its Co atom] + pyridine → [the surface with 2 py on its Co atom]", "eV": {"r²SCAN+rVV10": -0.54, "HSE06-D3(BJ)": -0.44, "rev-vdW-DF2": -0.6, "RPBE": 0.4}, "agreement": "The 3 methods with dispersion agree on the sign, and span 0.16 eV, or 30% of r²SCAN+rVV10's value. RPBE, without dispersion, has the opposite sign to r²SCAN+rVV10."}, {"quantity": "energy for the atom to leave with its ligands", "definition": "[the surface with 2 py on its Co atom] → [the surface without its Co atom and 2 Cl] + CoCl₂(py)₂", "eV": {"r²SCAN+rVV10": 1.94, "HSE06-D3(BJ)": 2.08, "rev-vdW-DF2": 1.43}}, {"quantity": "energy for the atom to leave as its plain halide", "definition": "[the starting surface] → [the surface without its Co atom and 2 Cl] + CoCl₂", "eV": {"r²SCAN+rVV10": 2.85, "HSE06-D3(BJ)": 3.03, "rev-vdW-DF2": 2.12, "RPBE": 0.88, "ωB97M-V": 3.11}, "agreement": "The 4 methods with dispersion agree on the sign, and span 0.99 eV, or 35% of r²SCAN+rVV10's value. RPBE, without dispersion, has the same sign as r²SCAN+rVV10."}, {"quantity": "energy of the whole removal from this site", "definition": "[the starting surface] + 2 pyridine → [the surface without its Co atom and 2 Cl] + CoCl₂(py)₂", "eV": {"r²SCAN+rVV10": 0.12, "HSE06-D3(BJ)": 0.41, "rev-vdW-DF2": -0.34, "RPBE": -0.86, "ωB97M-V": 0.53}, "agreement": "The 4 methods with dispersion disagree on the sign, and span 0.87 eV, at least twice the size of r²SCAN+rVV10's value. RPBE, without dispersion, has the opposite sign to r²SCAN+rVV10."}, {"quantity": "energy of the whole removal from the bulk crystal", "definition": "[one Co atom's share of the bulk crystal] + 2 pyridine → CoCl₂(py)₂", "eV": {"r²SCAN+rVV10": -0.43, "HSE06-D3(BJ)": -0.27, "rev-vdW-DF2": -0.57, "RPBE": -0.96, "ωB97M-V": -0.2}, "agreement": "The 4 methods with dispersion agree on the sign, and span 0.37 eV, or 86% of r²SCAN+rVV10's value. RPBE, without dispersion, has the same sign as r²SCAN+rVV10."}], "notes": ["With 2 py, a form with a ligand on a neighbouring atom may lie lower.", "With 2 py, 1 of the surface's own Cl has gone to a new site, and that state's energy includes this, on which the methods can differ much.", "HSE06-D3(BJ)'s values are less sure, since the program warned of the starting surface, the surface with 1 py on its Co atom, the surface with 2 py on its Co atom and the surface without its Co atom and 2 Cl (dispersion reference change).", "D3's coefficients for Co switch near these structures, by a step of about 0.05 eV for each such atom, so HSE06-D3(BJ)'s values, and any that build on them, are less sure."], "states": {"about": "All of these are r²SCAN+rVV10's, unless a key names another method. An atom's number is its place in the cell, and a bonded neighbour is any atom within about 1.3 times the sum of the covalent radii. Atoms' moments are Hirshfeld's. A slab's gap and edges are those of the whole thin slab at its k-points, surface states and underside included, so they aren't the material's own. Where a molecule has no bound empty level, its LUMO is a state of its box. The dipole is the whole cell's, and is positive where its positive end is on top. Numbers differ from state to state. Positions are those of the reacting atom, its ligands and their bonded neighbours, or of the atoms around a vacancy, with the vacuum along +z.", "each": [{"state": "the starting surface", "formula": "Co₂₄Cl₄₈", "bonded_neighbours_Å": {"Co15": "Cl63 2.32, Cl62 2.32, Cl44 2.35, Cl60 2.49, Cl45 2.49"}, "bonds_that_tie_it_to_the_surface_Å": {"Co15": [2.32, 2.32, 2.35, 2.49, 2.49]}, "bader_charges_e": {"Co15": 1.21}, "moments_muB": {"cell": 72.0, "Co15": 2.64, "sizes on the other Co": "2.62 to 2.64"}, "gap_eV": {"r²SCAN+rVV10": 1.56, "HSE06-D3(BJ)": 3.9}, "band_edges_from_the_vacuum_eV": {"r²SCAN+rVV10": {"highest_filled": -6.66, "lowest_empty": -5.1}, "HSE06-D3(BJ)": {"highest_filled": -7.62, "lowest_empty": -3.72}}, "dipole_e_Å": 0.01, "positions_Å": "Co15 14.56 9.95 13.64; Cl44 14.70 9.74 11.30; Cl45 14.06 7.51 13.74; Cl60 17.00 9.46 13.74; Cl62 15.25 12.11 14.14; Cl63 12.31 10.15 14.15"}, {"state": "the surface with 1 py on its Co atom", "formula": "Co₂₄C₅H₅NCl₄₈", "other_starts_relaxed_by_dft_lie_higher_by_eV": [0.0, 0.0], "bonded_neighbours_Å": {"Co15": "N73 2.07, Cl63 2.38, Cl62 2.38, Cl44 2.48, Cl45 2.55, Cl60 2.56"}, "bonds_that_tie_it_to_the_surface_Å": {"Co15": [2.38, 2.38, 2.48, 2.55, 2.56]}, "ligands'_bonds_to_metal_atoms_Å": ["py: N73–Co15 2.07"], "rise_from_its_starting_place_Å": 0.34, "bader_charges_e": {"Co15": 1.25, "N73": -1.32, "sum over the ligands": 0.11}, "moments_muB": {"cell": 72.0, "Co15": 2.63, "sizes on the other Co": "2.62 to 2.64"}, "gap_eV": {"r²SCAN+rVV10": 1.46, "HSE06-D3(BJ)": 3.88}, "dipole_e_Å": 0.95}, {"state": "the surface with 2 py on its Co atom", "formula": "Co₂₄C₁₀H₁₀N₂Cl₄₈", "other_starts_relaxed_by_dft_lie_higher_by_eV": [0.06, 0.06, 0.06, 0.07], "bonded_neighbours_Å": {"Co15": "N73 2.05, N84 2.12, Cl45 2.40, Cl63 2.44, Cl60 2.52"}, "bonds_that_tie_it_to_the_surface_Å": {"Co15": [2.4, 2.44, 2.52]}, "ligands'_bonds_to_metal_atoms_Å": ["py: N73–Co15 2.05", "py: N84–Co15 2.12"], "rise_from_its_starting_place_Å": 0.77, "bader_charges_e": {"Co15": 1.26, "N73": -1.33, "N84": -1.32, "sum over the ligands": 0.21}, "moments_muB": {"cell": 72.0, "Co15": 2.63, "sizes on the other Co": "2.60 to 2.64"}, "gap_eV": {"r²SCAN+rVV10": 1.15, "HSE06-D3(BJ)": 3.67}, "band_edges_from_the_vacuum_eV": {"r²SCAN+rVV10": {"highest_filled": -5.32, "lowest_empty": -4.17}, "HSE06-D3(BJ)": {"highest_filled": -6.53, "lowest_empty": -2.86}}, "dipole_e_Å": 0.89, "positions_Å": "Co15 14.63 9.35 14.41; Cl45 14.02 7.13 13.70; Cl60 17.09 9.46 13.87; Cl63 12.22 9.72 14.53; N73 14.80 11.28 15.08; C74 14.49 11.57 16.35; C75 14.61 12.84 16.87; C76 15.06 13.86 16.05; C77 15.35 13.57 14.73; C78 15.22 12.27 14.28; H79 14.13 10.75 16.95; H80 14.36 13.02 17.91; H81 15.17 14.87 16.43; H82 15.70 14.34 14.05; H83 15.43 12.01 13.25; N84 14.92 8.47 16.31; C85 16.14 8.42 16.88; C86 16.40 7.67 18.02; C87 15.37 6.94 18.59; C88 14.10 7.00 18.02; C89 13.93 7.77 16.88; H90 16.91 9.02 16.42; H91 17.40 7.67 18.43; H92 15.54 6.34 19.47; H93 13.27 6.46 18.43; H94 12.96 7.84 16.40"}, {"state": "pyridine", "formula": "C₅H₅N", "bader_charges_e": {"N1": -1.24}}, {"state": "the surface without its Co atom and 2 Cl", "formula": "Co₂₃Cl₄₆", "other_starts_relaxed_by_dft_lie_higher_by_eV": [0.93], "bonded_neighbours_Å": {"Cl43": "Co7 2.34, Co23 2.34", "Cl59": "Co10 2.22, Co23 2.44", "Cl60": "Co16 2.22, Co7 2.44", "Co23": "Cl43 2.34, Cl53 2.43, Cl59 2.44, Cl56 2.50, Cl50 2.50, Cl48 2.52", "Co7": "Cl43 2.34, Cl53 2.43, Cl60 2.44, Cl45 2.50, Cl32 2.51, Cl30 2.52", "Co10": "Cl59 2.22, Cl58 2.27, Cl57 2.29, Cl56 2.29", "Co16": "Cl60 2.22, Cl61 2.27, Cl47 2.29, Cl45 2.29"}, "moments_muB": {"cell": 69.0, "sizes on the other Co": "2.60 to 2.64"}, "gap_eV": {"r²SCAN+rVV10": 1.39, "HSE06-D3(BJ)": 3.7}, "dipole_e_Å": 0.09, "positions_Å": "Co7 14.15 7.48 11.44; Co10 18.08 11.65 13.58; Co16 11.62 7.37 13.58; Co23 16.99 9.37 11.44; Cl43 14.69 9.75 11.33; Cl59 17.01 9.72 13.85; Cl60 13.81 7.60 13.85"}, {"state": "CoCl₂(py)₂", "formula": "CoC₁₀H₁₀N₂Cl₂", "other_starts_relaxed_by_dft_lie_higher_by_eV": [0.41], "bonded_neighbours_Å": {"Co1": "N15 2.02, N4 2.02, Cl3 2.20, Cl2 2.20"}, "bader_charges_e": {"Co1": 1.21, "Cl2": -0.69, "Cl3": -0.69, "N4": -1.31, "N15": -1.31}, "moments_muB": {"molecule": 3.0, "Co1": 2.58, "Cl2": 0.14, "Cl3": 0.14}, "homo_lumo_gap_eV": {"r²SCAN+rVV10": 1.89, "HSE06-D3(BJ)": 3.67}, "positions_Å": "Co1 8.29 12.06 10.18; Cl2 6.12 11.89 9.92; Cl3 9.40 12.92 11.88; N4 8.99 10.17 10.02; C5 8.27 9.23 9.39; C6 8.71 7.92 9.25; C7 9.94 7.57 9.79; C8 10.69 8.54 10.45; C9 10.18 9.83 10.54; H10 7.30 9.55 9.02; H11 8.09 7.20 8.74; H12 10.32 6.56 9.70; H13 11.65 8.31 10.89; H14 10.70 10.62 11.07; N15 8.94 13.08 8.56; C16 8.20 13.14 7.45; C17 8.61 13.82 6.32; C18 9.84 14.48 6.34; C19 10.60 14.43 7.49; C20 10.12 13.73 8.59; H21 7.25 12.63 7.50; H22 7.98 13.84 5.44; H23 10.19 15.02 5.47; H24 11.56 14.93 7.56; H25 10.66 13.67 9.52"}, {"state": "CoCl₂", "formula": "CoCl₂", "bonded_neighbours_Å": {"Co1": "Cl2 2.06, Cl3 2.06"}, "bader_charges_e": {"Co1": 1.06, "Cl3": -0.53}, "moments_muB": {"molecule": 3.0, "Co1": 2.58, "Cl2": 0.21, "Cl3": 0.21}}]}, "run_times": ["r²SCAN+rVV10 relaxation in our DFT code, with the learned potential PET-MAD choosing the steps, 13 runs (69 to 94 atoms): 333 to 1,158 s each on 16 vCPUs (AMD EPYC, AMD EPYC 9755).", "r²SCAN+rVV10 single point in our DFT code, with a search for lower electronic states, 13 runs (69 to 94 atoms): 234 to 783 s each on 16 vCPUs (AMD EPYC, AMD EPYC 9755, Intel Xeon).", "search for low forms with the learned potential PET-MAD and D3(BJ), 7 runs (69 to 94 atoms): 965 to 2,846 s each on 16 vCPUs (AMD EPYC).", "search for low forms with the learned potential PET-MAD and D3(BJ) (72 atoms): 906 s on 32 vCPUs (Intel Xeon).", "rev-vdW-DF2 single point in our DFT code, with a search for lower electronic states, 5 runs (69 to 94 atoms): 100 to 874 s each on 16 vCPUs (AMD EPYC, AMD EPYC 9755).", "RPBE single point in our DFT code, with a search for lower electronic states, 5 runs (69 to 94 atoms): 73 to 546 s each on 16 vCPUs (AMD EPYC, AMD EPYC 9755, Intel Xeon).", "HSE06-D3(BJ) single point in our DFT code, with a search for lower electronic states, 3 runs (69 to 94 atoms): 38 to 58 s each on one H100.", "ωB97M-V single point in our DFT code, with a search for lower electronic states, 4 runs (69 to 83 atoms): 102 to 126 s each on one H200.", "anneals by molecular dynamics, and relaxations with a learned potential, and not DFT, 4 runs (69 to 94 atoms): 107 to 145 s each on one shared H100.", "HSE06-D3(BJ) single point in our DFT code, with a search for lower electronic states, 2 runs (69 to 83 atoms): 46 to 52 s each on one H200.", "search for a molecule's low forms with the learned potential OrbMol-v2, 3 runs (3 to 25 atoms): 11 to 251 s each on 8 vCPUs (AMD EPYC, Intel Xeon).", "r²SCAN+rVV10 relaxation of a molecule in our DFT code, with the learned potential OrbMol-v2 choosing the steps, 4 runs (3 to 25 atoms): 84 to 480 s each on 16 vCPUs (AMD EPYC).", "r²SCAN+rVV10 single point of a molecule in our DFT code, with a search for lower electronic states, 2 runs (3 to 11 atoms): 74 to 79 s each on 8 vCPUs (AMD EPYC).", "rev-vdW-DF2 single point of a molecule in our DFT code, with a search for lower electronic states, 2 runs (3 to 11 atoms): 30 to 40 s each on 8 vCPUs (AMD EPYC).", "RPBE single point of a molecule in our DFT code, with a search for lower electronic states, 2 runs (3 to 11 atoms): 16 to 25 s each on 8 vCPUs (AMD EPYC).", "HSE06-D3(BJ) single point of a molecule in our DFT code, with a search for lower electronic states (11 atoms): 37 s on 8 vCPUs (AMD EPYC).", "ωB97M-V single point of a molecule in our DFT code, with a search for lower electronic states (11 atoms): 92 s on 8 vCPUs (AMD EPYC).", "r²SCAN+rVV10 single point of a molecule in our DFT code, with a search for lower electronic states, 2 runs (25 atoms): 148 to 240 s each on 16 vCPUs (AMD EPYC).", "rev-vdW-DF2 single point of a molecule in our DFT code, with a search for lower electronic states (25 atoms): 71 s on 16 vCPUs (AMD EPYC).", "RPBE single point of a molecule in our DFT code, with a search for lower electronic states (25 atoms): 60 s on 16 vCPUs (AMD EPYC).", "HSE06-D3(BJ) single point of a molecule in our DFT code, with a search for lower electronic states, 2 runs (3 to 25 atoms): 17 to 24 s each on one H200.", "ωB97M-V single point of a molecule in our DFT code, with a search for lower electronic states, 2 runs (3 to 25 atoms): 27 to 47 s each on one H200.", "r²SCAN+rVV10 single point of the bulk crystal in our DFT code, with a search for lower electronic states (3 atoms): 8 s on 16 vCPUs (AMD EPYC).", "rev-vdW-DF2 single point of the bulk crystal in our DFT code, with a search for lower electronic states (3 atoms): 6 s on 16 vCPUs (AMD EPYC).", "RPBE single point of the bulk crystal in our DFT code, with a search for lower electronic states (3 atoms): 6 s on 16 vCPUs (AMD EPYC).", "HSE06-D3(BJ) single point of the bulk crystal in our DFT code, with a search for lower electronic states (3 atoms): 100 s on 16 vCPUs (AMD EPYC).", "ωB97M-V single point of the bulk crystal in our DFT code, with a search for lower electronic states (3 atoms): 30 s on one H200."]}